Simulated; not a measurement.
{"material": "amorphous SiO₂/largely crystalline HfO₂ with an oxide layer of 50% Ga and 50% Sn", "family": "dipole layers between amorphous silica and largely crystalline hafnia", "design": {"dopant": "Sn", "codopant": "Ga", "share": 50}, "added_cations_1e14_per_cm2": {"Ga": 3.63, "Sn": 3.63}, "method": "Learned potentials made this structure. NEP89 quenched the two films, and PET-MAD relaxed them, and then, with every mass set to 25 u, melted the middle of the stack at 5000 K, held it at 3200 K for 4.5 ps, cooled it to 1400 K in 9 ps and then to 100 K, and relaxed it. r²SCAN at 500 eV (PAW, Γ point, dipole correction) then relaxed it for up to 12 steps, towards 0.12 eV/Å. Atoms tagged 0 stayed where the potentials put them, and those tagged 2 moved as one body. The undoped stacks' and crystalline oxides' values were calculated beforehand in the DFT code, with the same PAW files. A threshold shift is the vacuum step of a blank, which is the same stack with a layer of HfO₂, less this stack's.", "check_against_measurements": "This method missed its check: for six elements, differences between mean shifts were 0.32 V off, where 0.25 was allowed and predicting no change gives 0.44. That supports a large change's direction, and not its size. The other quantities are unchecked. No measured shift was compared for Ga. No measured shift was compared for Sn.", "limits": "There is no silicon channel, gate metal or fixed charge, and the layer was put at the interface by hand. The potentials have no explicit long-range electrostatics. PET-MAD's energies favour large dipoles more than r²SCAN's do, so it probably exaggerates differences between layers. The slab's free faces can set its gap. The melt's height is fixed by an assumed volume for each oxide, which the added thickness mostly repeats.", "note": "This is one small glass. Its step scatters from glass to glass by 0.6 to 1.2 V, depending on the layer, so only the mean of many is a prediction. A state's shares are as the DFT code divides it among the atoms, and another division would give other shares.", "zero_of_the_shifts": "The blank only adds HfO₂ to HfO₂, which should shift nothing, yet its vacuum step lies 0.26 ± 0.05 V from that of the stack with no layer, for an unknown cause. So the zero of these shifts is unsure by about that much, and those from the blank were mostly more negative than the measured ones.", "threshold_shift_of_all_cells_V": {"mean": 0.035, "standard_error": 0.071, "cells": 122, "mean_from_the_stack_with_no_layer": 0.296}, "r2SCAN": {"vacuum_step_hafnia_less_silica_eV": -0.467, "slab_gap_eV": 2.771, "highest_filled_state_shares": {"O": 0.96, "Si": 0.0, "Hf": 0.04, "Ga": 0.0, "Sn": 0.0}, "lowest_empty_state_shares": {"O": 0.58, "Si": 0.06, "Hf": 0.02, "Ga": 0.07, "Sn": 0.26}, "threshold_shift_V": -1.439, "largest_force_left_eV_per_angstrom": 0.08, "dopants": {"Ga": {"effective_coordination_number": 3.75, "oxygen_bond_angstrom": 1.839, "share_of_its_oxygens_on_Si": 0.33, "share_of_its_oxygens_on_Hf": 0.67}, "Sn": {"effective_coordination_number": 4.85, "oxygen_bond_angstrom": 2.019, "share_of_its_oxygens_on_Si": 0.47, "share_of_its_oxygens_on_Hf": 0.47}}, "Si_O_Si_bridges": 41, "oxygens_on_one_Si": 14, "O_O_bonds": 0}, "structure_from_the_learned_potentials": {"cell_angstrom": [10.5, 10.5, 29.0], "elements": "O O O O O Si O Si O O O O Si O Si O Si O Si O O O O Si O Si Si Si O Si O O O Si O Si Si O Si Si O O Si O O Si O Si O O O O O O O Si Si O O O O Si O O O O O O Si O O Si O Hf O O O O Hf Hf O O Hf O O Hf O O Hf O Hf O O O O O Hf O Hf O O O O O O O Hf O O O Hf Hf Hf O O Hf O Hf Hf O O O Hf Hf Hf O O O O O O Hf Hf Hf O O Hf O O O O O O Hf O O O O Ga O Ga O O O O Sn Sn Ga O Ga Sn Sn O O O O", "tags": "0001011101010110011000000001011011100000001011011100110001011111101111011222212112112211212122221211222212212112211212122211112221121112111112121111111111111111111111", "positions_angstrom": [[1.98, 3.914, 7.998], [7.871, 2.614, 8.116], [5.545, 5.747, 6.62], [4.401, 7.594, 10.001], [4.013, 0.08, 6.04], [2.149, 2.287, 11.256], [3.368, 2.641, 10.266], [1.28, 5.245, 11.555], [9.98, 6.447, 5.238], [9.488, 1.335, 13.445], [4.756, 4.007, 8.388], [8.565, 10.218, 11.564], [0.583, 4.335, 8.728], [6.492, 9.112, 10.405], [3.587, 10.477, 12.1], [0.914, 9.46, 8.977], [7.845, 2.907, 6.501], [1.636, 3.669, 11.91], [1.965, 0.066, 9.566], [8.814, 4.104, 5.98], [8.344, 1.584, 5.665], [6.611, 7.559, 8.297], [1.002, 4.284, 5.584], [5.262, 9.753, 6.656], [1.362, 9.98, 6.464], [8.335, 0.04, 6.188], [10.143, 5.045, 6.078], [8.478, 1.222, 12.164], [5.351, 8.254, 6.032], [3.975, 6.518, 11.163], [1.22, 1.293, 10.375], [2.798, 0.661, 8.291], [8.586, 1.374, 16.035], [7.678, 8.874, 11.49], [4.972, 0.705, 11.748], [9.176, 7.733, 5.876], [5.084, 4.227, 6.818], [10.095, 8.07, 7.173], [2.203, 3.553, 6.41], [0.196, 9.522, 7.529], [6.27, 3.27, 6.25], [4.989, 9.603, 8.243], [5.586, 2.14, 12.242], [9.394, 0.018, 7.443], [8.733, 2.133, 10.833], [4.598, 3.659, 9.956], [2.123, 1.965, 6.105], [7.564, 5.19, 14.531], [8.508, 7.552, 11.056], [4.265, 5.072, 10.592], [6.756, 10.362, 6.527], [8.835, 9.25, 5.259], [2.415, 6.4, 11.669], [7.076, 8.734, 12.979], [10.26, 2.956, 8.9], [2.582, 0.539, 6.692], [6.294, 7.138, 6.75], [2.904, 9.906, 10.735], [7.734, 7.048, 6.069], [6.818, 3.971, 15.256], [8.391, 4.553, 9.945], [9.722, 0.738, 14.982], [6.711, 6.615, 14.906], [10.463, 5.618, 12.401], [4.622, 2.792, 13.368], [10.331, 5.324, 7.681], [5.804, 3.018, 10.852], [0.836, 5.234, 10.011], [8.726, 3.016, 9.472], [7.062, 1.741, 12.794], [3.7, 4.014, 6.002], [5.594, 8.453, 9.248], [0.604, 1.207, 15.632], [1.843, 7.369, 22.234], [5.34, 0.686, 23.762], [0.092, 0.999, 21.936], [5.339, 3.493, 23.7], [1.845, 2.504, 20.199], [8.843, 2.119, 22.229], [5.338, 1.15, 18.423], [1.836, 9.285, 16.472], [1.84, 0.686, 23.757], [3.486, 3.635, 19.556], [8.896, 10.124, 19.923], [5.344, 8.746, 23.708], [5.344, 7.37, 22.238], [1.903, 7.705, 20.114], [1.814, 10.165, 19.277], [3.593, 10.034, 23.333], [8.832, 7.459, 16.589], [0.094, 10.036, 23.332], [5.321, 4.824, 19.933], [3.592, 1.0, 21.942], [8.843, 5.934, 23.759], [5.338, 5.932, 23.762], [7.096, 8.778, 21.757], [1.774, 0.655, 17.244], [0.092, 6.252, 21.94], [8.861, 1.006, 18.372], [6.585, 7.845, 17.947], [1.841, 5.932, 23.755], [3.592, 6.253, 21.939], [1.839, 3.493, 23.694], [7.092, 6.254, 21.946], [3.532, 2.205, 18.169], [3.586, 3.522, 21.744], [0.09, 4.782, 23.324], [5.381, 7.602, 20.138], [0.092, 8.773, 21.754], [10.25, 4.687, 17.631], [0.154, 3.487, 19.547], [3.588, 4.783, 23.326], [5.341, 2.118, 22.233], [0.234, 7.435, 18.276], [7.094, 5.328, 18.146], [7.094, 10.036, 23.338], [5.42, 2.372, 20.06], [1.841, 2.118, 22.226], [7.045, 9.05, 19.636], [1.846, 8.744, 23.703], [8.841, 3.494, 23.698], [0.087, 3.524, 21.741], [0.415, 4.738, 15.724], [5.278, 6.296, 18.591], [3.533, 9.078, 19.57], [5.647, 1.302, 16.288], [7.09, 3.527, 21.747], [7.092, 1.004, 21.948], [8.844, 8.745, 23.711], [1.689, 4.887, 19.486], [1.876, 3.671, 14.917], [7.09, 4.784, 23.331], [7.118, 3.794, 19.65], [0.148, 9.022, 19.637], [7.156, 2.536, 18.01], [8.847, 0.687, 23.759], [8.915, 6.2, 18.426], [5.582, 8.918, 15.457], [5.27, 10.155, 19.889], [8.714, 7.577, 19.939], [8.802, 2.308, 20.021], [3.601, 8.776, 21.752], [9.149, 5.149, 14.949], [8.844, 7.372, 22.239], [0.218, 1.98, 18.18], [7.101, 10.449, 18.156], [2.577, 1.295, 12.554], [1.251, 6.473, 16.174], [3.059, 2.42, 14.323], [9.589, 9.604, 14.948], [4.506, 10.4, 15.92], [3.841, 9.377, 13.245], [3.68, 5.117, 17.986], [4.862, 6.68, 12.496], [3.945, 10.235, 17.702], [2.039, 6.417, 18.225], [8.69, 5.676, 11.518], [7.06, 2.416, 16.08], [10.171, 9.975, 17.756], [7.094, 7.927, 16.197], [0.068, 8.478, 16.32], [5.388, 8.11, 13.647], [7.472, 5.092, 12.906], [3.115, 0.981, 15.449], [3.651, 7.626, 18.158], [8.952, 4.807, 19.863]]}, "structure_after_r2SCAN": {"cell_angstrom": [10.5, 10.5, 29.0], "elements": "O O O O O Si O Si O O O O Si O Si O Si O Si O O O O Si O Si Si Si O Si O O O Si O Si Si O Si Si O O Si O O Si O Si O O O O O O O Si Si O O O O Si O O O O O O Si O O Si O Hf O O O O Hf Hf O O Hf O O Hf O O Hf O Hf O O O O O Hf O Hf O O O O O O O Hf O O O Hf Hf Hf O O Hf O Hf Hf O O O Hf Hf Hf O O O O O O Hf Hf Hf O O Hf O O O O O O Hf O O O O Ga O Ga O O O O Sn Sn Ga O Ga Sn Sn O O O O", "tags": "0001011101010110011000000001011011100000001011011100110001011111101111011222212112112211212122221211222212212112211212122211112221121112111112121111111111111111111111", "positions_angstrom": [[1.98, 3.914, 7.998], [7.871, 2.614, 8.116], [5.545, 5.747, 6.62], [4.531, 7.642, 10.09], [4.013, 0.08, 6.04], [2.197, 2.295, 11.208], [3.419, 2.684, 10.24], [1.345, 5.255, 11.52], [9.98, 6.447, 5.238], [9.698, 1.64, 13.18], [4.756, 4.007, 8.388], [8.695, 10.305, 11.532], [0.583, 4.335, 8.728], [6.648, 9.21, 10.292], [3.648, 10.524, 12.07], [0.914, 9.46, 8.977], [7.845, 2.907, 6.501], [1.667, 3.68, 11.837], [1.974, 0.062, 9.567], [8.814, 4.104, 5.98], [8.344, 1.584, 5.665], [6.611, 7.559, 8.297], [1.002, 4.284, 5.584], [5.262, 9.753, 6.656], [1.362, 9.98, 6.464], [8.335, 0.04, 6.188], [10.143, 5.045, 6.078], [8.562, 1.323, 12.072], [5.351, 8.254, 6.032], [4.073, 6.515, 11.189], [1.247, 1.311, 10.342], [2.798, 0.661, 8.291], [8.868, 1.63, 15.716], [7.85, 8.946, 11.354], [5.051, 0.721, 11.712], [9.176, 7.733, 5.876], [5.084, 4.227, 6.818], [10.095, 8.07, 7.173], [2.203, 3.553, 6.41], [0.196, 9.522, 7.529], [6.27, 3.27, 6.25], [4.989, 9.603, 8.243], [5.687, 2.165, 12.142], [9.394, 0.018, 7.443], [8.681, 2.218, 10.749], [4.675, 3.667, 9.949], [2.123, 1.965, 6.105], [7.62, 5.41, 14.315], [8.762, 7.7, 10.842], [4.458, 5.091, 10.615], [6.756, 10.362, 6.527], [8.835, 9.25, 5.259], [2.485, 6.386, 11.558], [7.218, 8.646, 12.797], [10.26, 2.956, 8.9], [2.582, 0.539, 6.692], [6.294, 7.138, 6.75], [2.946, 9.928, 10.718], [7.734, 7.048, 6.069], [6.866, 4.136, 14.906], [8.441, 4.654, 9.852], [10.032, 1.034, 14.682], [6.78, 6.802, 14.805], [10.562, 5.677, 12.404], [4.706, 2.959, 13.134], [10.331, 5.324, 7.681], [5.924, 2.966, 10.715], [0.783, 5.259, 10.006], [8.718, 3.096, 9.424], [7.141, 1.757, 12.764], [3.7, 4.014, 6.002], [5.659, 8.496, 9.252], [0.906, 1.552, 15.287], [2.136, 7.698, 21.833], [5.633, 1.015, 23.361], [0.385, 1.328, 21.535], [5.632, 3.822, 23.299], [2.13, 2.836, 19.796], [9.136, 2.448, 21.828], [5.628, 1.442, 18.062], [2.146, 9.601, 16.128], [2.133, 1.015, 23.356], [3.768, 3.944, 19.154], [9.204, 10.449, 19.548], [5.637, 9.075, 23.307], [5.636, 7.699, 21.838], [2.208, 8.001, 19.699], [2.105, 10.47, 18.934], [3.886, 10.363, 22.932], [9.137, 7.781, 16.157], [0.387, 10.365, 22.931], [5.599, 5.151, 19.533], [3.885, 1.329, 21.541], [9.136, 6.262, 23.358], [5.631, 6.261, 23.361], [7.389, 9.107, 21.356], [2.051, 0.959, 16.946], [0.385, 6.581, 21.539], [9.147, 1.317, 18.005], [6.988, 8.103, 17.638], [2.134, 6.261, 23.354], [3.885, 6.582, 21.538], [2.132, 3.822, 23.294], [7.385, 6.583, 21.546], [3.815, 2.497, 17.793], [3.879, 3.851, 21.344], [0.383, 5.111, 22.923], [5.634, 7.922, 19.725], [0.385, 9.102, 21.353], [10.554, 5.041, 17.234], [0.439, 3.82, 19.156], [3.881, 5.112, 22.925], [5.634, 2.447, 21.832], [0.524, 7.733, 17.879], [7.38, 5.6, 17.746], [7.386, 10.365, 22.937], [5.714, 2.705, 19.659], [2.134, 2.447, 21.825], [7.349, 9.374, 19.269], [2.138, 9.073, 23.302], [9.134, 3.823, 23.297], [0.38, 3.853, 21.34], [0.573, 5.13, 15.318], [5.571, 6.589, 18.19], [3.85, 9.366, 19.181], [5.914, 1.506, 15.934], [7.383, 3.856, 21.346], [7.385, 1.332, 21.547], [9.137, 9.074, 23.31], [1.976, 5.209, 19.085], [2.074, 4.045, 14.634], [7.383, 5.112, 22.93], [7.406, 4.104, 19.247], [0.44, 9.327, 19.252], [7.434, 2.815, 17.625], [9.14, 1.016, 23.358], [9.173, 6.538, 18.039], [5.874, 9.197, 15.213], [5.576, 10.474, 19.53], [9.032, 7.904, 19.557], [9.08, 2.646, 19.626], [3.894, 9.105, 21.351], [9.183, 5.363, 14.741], [9.136, 7.701, 21.838], [0.495, 2.292, 17.816], [7.399, 10.737, 17.782], [2.654, 1.336, 12.491], [1.45, 6.864, 15.683], [3.186, 2.706, 14.157], [9.948, 9.91, 14.562], [4.739, 10.636, 15.603], [3.949, 9.429, 13.212], [3.95, 5.421, 17.582], [4.806, 6.675, 12.606], [4.224, 10.513, 17.389], [2.327, 6.735, 17.832], [8.856, 5.832, 11.366], [7.306, 2.62, 15.713], [10.476, 10.28, 17.373], [7.403, 8.252, 15.875], [0.394, 8.774, 15.93], [5.52, 8.153, 13.565], [7.512, 5.427, 12.683], [3.369, 1.27, 15.222], [3.948, 7.921, 17.728], [9.242, 5.144, 19.456]]}, "run_times": ["melt and quench of 2 cells with the learned potential PET-MAD, 64 runs (166 atoms): 2,485 to 5,979 s each on 4 vCPUs (AMD EPYC, Intel Xeon).", "r²SCAN relaxation, 128 runs (166 atoms): 150 to 1,558 s each on 16 vCPUs (AMD EPYC, Intel Xeon).", "HSE06 single point, 4 runs (166 atoms): 434 to 637 s each on 16 vCPUs (AMD EPYC)."]}